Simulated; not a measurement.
{"formula": "Zr3RhO", "space_group": "Cmcm", "property": "orbital make-up of the electronic states", "method": {"name": "r²SCAN, with Löwdin's projections of the states", "program": "our DFT code", "known_error": "In our tests on 61 crystals, our DFT code and VASP agreed within 0.05 eV on a centre and 1 point on a share nine times in ten, but another choice of orbitals often changes a share by 10 to 60% of itself, and typically moves a centre by 0.1 eV, or by 0.3 for an early metal's d and 0.7 for a metal's p."}, "notes": ["Our DFT code projects the states on free atoms' orbitals, made orthogonal by Löwdin's method, and our own script averages over energy, so counts and shares are approximate.", "A shell's centre is the mean energy of the middle 80% of its filled states, over all its element's atoms, and its marks are the means around their 10% and 90% points. Its count includes its share of the bonds, so a formally empty shell has one too.", "What a shell has below the lowest energy that is counted, as in the 2s bands of N, O and F, is left out, so its count can be short.", "Energies are from the Fermi level, and states are counted down to −12 eV. A shell may have gaps between its marks, so its centre is a mean and needn't be a level. Weight in a distant band can pull a mark far out, and the centre too.", "Densities of states are of both spins, and are converged to about 5%, except beside narrow peaks and in dips. Those at the Fermi level are averaged over about 0.1 eV, so beside a steep edge they take in its tail.", "The rest of the states lies in shells that aren't named, such as most elements' outer s, or in no orbital, as between the atoms. Most metals' empty p shells aren't projected on, so their neighbours' counts and shares take in part of that weight."], "values": {"filled_shells": {"Zr 4d": {"electrons_per_atom": 2.9, "centre_eV": -2.23, "lower_mark_eV": -5.9, "upper_mark_eV": -0.4}, "Rh 4d": {"electrons_per_atom": 8.2, "centre_eV": -3.18, "lower_mark_eV": -3.9, "upper_mark_eV": -1.6}, "O 2p": {"electrons_per_atom": 4.9, "centre_eV": -6.98, "lower_mark_eV": -7.4, "upper_mark_eV": -5.3}}, "states_at_the_fermi_level_per_eV_per_atom": 0.46, "mean_states_per_eV_per_atom_in_ranges_from_the_fermi_level": {"−1.5 to 0 eV": 0.68, "−0.3 to 0 eV": 0.53, "0 to 0.3 eV": 0.47, "0 to 1.5 eV": 0.68}, "shares_at_the_fermi_level_percent": {"Zr 4d": 70, "Rh 4d": 16, "O 2p": 2, "the rest": 11}, "states_at_the_fermi_level_per_eV_per_atom_of_its_element": {"Zr 4d": 0.54, "Rh 4d": 0.38, "O 2p": 0.048}}, "structure": {"cell": {"a": 3.356, "b": 11.194, "c": 8.941}, "sites": [["Zr", "4c", 0, 0.0592, 0.25], ["Zr", "8f", 0, 0.3657, 0.0588], ["Rh", "4c", 0, 0.7533, 0.25], ["O", "4a", 0, 0, 0]], "relaxed_in": "r²SCAN", "starting_structure": "a calculated one from the Alexandria database"}, "ground_state": {"method": "r²SCAN", "program": "our DFT code", "energy_above_hull_meV_per_atom": 0, "magnetic_order": "none"}, "notes_on_the_results": {"notes": ["Within 1.5 eV of the Fermi level the density of states, per eV and atom and averaged over about 0.1 eV, is highest (1.11) at −0.95 eV. It stays above half of that from −1.18 to −0.18 eV. Within 1.5 eV of the Fermi level it is lowest (0.36) at −1.30 eV."]}, "run_times": {"this_property": ["Our DFT code, r²SCAN single point with density of states (10 atoms, 484 k-points, 3,200-point k-mesh for the density of states): 41 s on 16 vCPUs (AMD EPYC)."]}}